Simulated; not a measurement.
{"material": "amorphous SiO₂/largely crystalline HfO₂ with an oxide layer of 50% Na and 50% Nb", "family": "dipole layers between amorphous silica and largely crystalline hafnia", "design": {"dopant": "Na", "codopant": "Nb", "share": 50}, "added_cations_1e14_per_cm2": {"Na": 3.63, "Nb": 3.63}, "method": "Learned potentials made this structure. NEP89 quenched the two films, and PET-MAD relaxed them, and then, with every mass set to 25 u, melted the middle of the stack at 5000 K, held it at 3200 K for 4.5 ps, cooled it to 1400 K in 9 ps and then to 100 K, and relaxed it. r²SCAN at 500 eV (PAW, Γ point, dipole correction) then relaxed it for up to 12 steps, towards 0.12 eV/Å. Atoms tagged 0 stayed where the potentials put them, and those tagged 2 moved as one body. The undoped stacks' and crystalline oxides' values were calculated beforehand in the DFT code, with the same PAW files. A threshold shift is the vacuum step of a blank, which is the same stack with a layer of HfO₂, less this stack's.", "check_against_measurements": "This method missed its check: for six elements, differences between mean shifts were 0.32 V off, where 0.25 was allowed and predicting no change gives 0.44. That supports a large change's direction, and not its size. The other quantities are unchecked. No measured shift was compared for Na. No measured shift was compared for Nb.", "limits": "There is no silicon channel, gate metal or fixed charge, and the layer was put at the interface by hand. The potentials have no explicit long-range electrostatics. PET-MAD's energies favour large dipoles more than r²SCAN's do, so it probably exaggerates differences between layers. The slab's free faces can set its gap. The melt's height is fixed by an assumed volume for each oxide, which the added thickness mostly repeats.", "note": "This is one small glass. Its step scatters from glass to glass by 0.6 to 1.2 V, depending on the layer, so only the mean of many is a prediction. A state's shares are as the DFT code divides it among the atoms, and another division would give other shares.", "zero_of_the_shifts": "The blank only adds HfO₂ to HfO₂, which should shift nothing, yet its vacuum step lies 0.26 ± 0.05 V from that of the stack with no layer, for an unknown cause. So the zero of these shifts is unsure by about that much, and those from the blank were mostly more negative than the measured ones.", "threshold_shift_of_all_cells_V": {"mean": -1.181, "standard_error": 0.086, "cells": 126, "mean_from_the_stack_with_no_layer": -0.92}, "r2SCAN": {"vacuum_step_hafnia_less_silica_eV": -0.932, "slab_gap_eV": 2.903, "highest_filled_state_shares": {"O": 0.94, "Si": 0.04, "Hf": 0.0, "Nb": 0.0, "Na": 0.01}, "lowest_empty_state_shares": {"O": 0.31, "Si": 0.01, "Hf": 0.01, "Nb": 0.67, "Na": 0.0}, "threshold_shift_V": -0.687, "largest_force_left_eV_per_angstrom": 0.077, "dopants": {"Na": {"effective_coordination_number": 3.89, "oxygen_bond_angstrom": 2.396, "share_of_its_oxygens_on_Si": 0.56, "share_of_its_oxygens_on_Hf": 0.38}, "Nb": {"effective_coordination_number": 4.81, "oxygen_bond_angstrom": 1.929, "share_of_its_oxygens_on_Si": 0.35, "share_of_its_oxygens_on_Hf": 0.47}}, "Si_O_Si_bridges": 41, "oxygens_on_one_Si": 14, "O_O_bonds": 0}, "structure_from_the_learned_potentials": {"cell_angstrom": [10.5, 10.5, 29.0], "elements": "O O O O O O Si Si O Si Si O Si Si O O O Si O O O O O Si O Si O O O O O O Si O O Si Si Si O Si O O O O Si O O O Si O O Si Si Si O Si O O O Si O Si O O O Si O O O Si O O O Hf O Hf O O Hf O O O O O Hf Hf O O O O O O Hf O Hf O O O O Hf O O O O O O Hf Hf Hf Hf O O Hf O O O Hf Hf O O O Hf O O O Hf Hf Hf O Hf O O O Hf Hf O O Hf O O O O O Hf Nb O O Nb O O O Na O Nb Na O O O O Nb O Na Na O", "tags": "01001011010111000000111110000110010111011001010100001110001000111111111121122112221212221211211211112221111212112222212221212222212112111211211111111111111111111111", "positions_angstrom": [[6.141, 8.973, 7.45], [1.38, 3.297, 12.636], [9.391, 1.949, 9.21], [10.166, 5.298, 6.404], [0.608, 7.716, 10.113], [6.963, 2.756, 8.562], [8.361, 3.185, 9.325], [6.914, 9.425, 19.005], [1.742, 6.793, 5.632], [3.966, 8.913, 10.678], [8.683, 5.002, 7.01], [8.786, 0.377, 11.327], [6.814, 3.549, 11.881], [4.623, 10.055, 15.146], [5.403, 3.307, 6.604], [3.148, 7.397, 7.808], [1.824, 9.548, 8.133], [3.17, 6.574, 6.404], [3.683, 3.306, 8.582], [4.172, 9.455, 9.199], [4.72, 9.941, 11.752], [0.115, 10.199, 14.717], [6.769, 5.129, 12.312], [4.179, 3.353, 10.186], [4.162, 7.33, 10.526], [0.199, 6.823, 6.154], [8.494, 9.266, 6.726], [4.538, 7.1, 5.675], [6.724, 8.22, 5.154], [5.61, 2.954, 10.896], [2.444, 0.917, 12.826], [7.877, 6.436, 6.788], [0.592, 8.653, 8.72], [3.046, 2.444, 10.852], [10.077, 9.801, 9.203], [9.015, 0.399, 9.775], [10.382, 7.329, 11.533], [7.01, 8.009, 14.517], [7.638, 0.006, 8.964], [7.281, 6.587, 11.785], [6.756, 3.351, 15.942], [3.407, 5.007, 6.655], [8.854, 4.558, 8.583], [3.919, 3.138, 13.248], [5.357, 8.448, 6.093], [6.732, 7.626, 12.915], [4.016, 9.436, 6.435], [2.544, 9.1, 11.501], [8.147, 7.855, 5.944], [7.968, 3.675, 6.324], [6.979, 1.038, 6.617], [7.304, 10.127, 7.437], [3.267, 10.043, 12.631], [5.05, 6.091, 9.935], [6.882, 2.827, 13.334], [4.506, 4.257, 7.571], [0.11, 7.644, 7.556], [5.345, 5.358, 8.484], [8.814, 6.888, 11.393], [3.329, 9.028, 7.883], [9.567, 7.525, 5.176], [6.842, 2.643, 6.952], [8.115, 3.467, 10.905], [8.525, 8.536, 14.558], [3.184, 7.227, 15.523], [10.137, 8.746, 14.356], [4.141, 4.933, 10.671], [1.665, 7.917, 17.9], [6.514, 6.621, 10.347], [2.731, 2.466, 12.435], [0.574, 5.927, 12.093], [10.497, 8.382, 12.763], [10.356, 3.501, 23.844], [3.4, 9.181, 18.363], [0.031, 7.754, 20.055], [10.354, 10.192, 22.318], [5.105, 9.073, 22.031], [6.862, 7.871, 19.502], [5.013, 6.516, 19.611], [5.104, 6.351, 21.832], [5.105, 3.822, 22.022], [6.853, 3.502, 23.841], [3.367, 2.394, 19.859], [8.604, 9.077, 22.026], [5.112, 1.265, 19.754], [6.854, 4.94, 22.312], [10.357, 6.308, 23.784], [10.352, 1.058, 23.795], [9.023, 5.316, 14.156], [1.604, 9.072, 22.027], [1.581, 2.884, 18.118], [3.348, 5.142, 19.91], [1.604, 7.599, 23.415], [3.406, 10.414, 20.067], [3.489, 3.672, 18.169], [8.605, 3.827, 22.029], [0.76, 5.6, 17.848], [5.242, 2.559, 18.218], [3.725, 2.865, 16.214], [4.83, 6.28, 16.309], [5.112, 1.101, 21.834], [8.604, 6.354, 21.829], [3.352, 8.748, 23.846], [6.91, 10.434, 20.313], [1.534, 10.441, 18.206], [8.331, 10.076, 18.42], [6.897, 3.78, 18.589], [1.604, 2.353, 23.42], [8.689, 6.542, 19.579], [5.104, 7.601, 23.418], [9.642, 3.634, 16.254], [6.867, 2.435, 20.124], [10.357, 4.938, 22.312], [3.355, 6.305, 23.787], [1.609, 6.349, 21.829], [10.353, 8.749, 23.842], [3.354, 10.186, 22.317], [10.357, 9.062, 18.559], [6.854, 6.308, 23.786], [6.855, 8.75, 23.844], [8.606, 1.106, 21.834], [1.591, 1.371, 19.669], [1.606, 3.82, 22.025], [10.367, 5.16, 20.127], [3.356, 3.499, 23.843], [3.356, 4.938, 22.313], [8.604, 7.604, 23.414], [5.106, 2.354, 23.416], [3.357, 1.057, 23.787], [8.624, 1.283, 19.756], [1.601, 1.099, 21.837], [3.298, 7.702, 19.918], [3.054, 5.333, 17.066], [6.855, 10.192, 22.319], [10.2, 3.847, 18.328], [10.302, 10.433, 20.145], [4.838, 4.908, 14.816], [8.605, 2.354, 23.421], [3.784, 9.999, 16.514], [6.782, 5.267, 20.15], [6.859, 1.059, 23.795], [10.342, 2.442, 19.889], [5.366, 5.133, 18.017], [1.598, 6.5, 19.633], [0.241, 4.628, 13.433], [3.532, 9.438, 14.066], [9.097, 7.675, 18.011], [5.011, 3.024, 14.943], [6.012, 9.247, 14.898], [5.016, 1.051, 14.665], [8.482, 5.061, 18.259], [6.869, 0.331, 12.515], [6.61, 6.844, 15.533], [1.621, 6.53, 16.272], [1.73, 0.653, 15.935], [9.628, 2.934, 13.706], [4.703, 7.619, 17.877], [5.497, 10.054, 18.464], [8.5, 2.526, 18.193], [8.41, 3.699, 14.933], [0.368, 7.62, 15.337], [3.687, 5.585, 12.999], [10.332, 0.918, 12.815], [1.314, 5.117, 14.818]]}, "structure_after_r2SCAN": {"cell_angstrom": [10.5, 10.5, 29.0], "elements": "O O O O O O Si Si O Si Si O Si Si O O O Si O O O O O Si O Si O O O O O O Si O O Si Si Si O Si O O O O Si O O O Si O O Si Si Si O Si O O O Si O Si O O O Si O O O Si O O O Hf O Hf O O Hf O O O O O Hf Hf O O O O O O Hf O Hf O O O O Hf O O O O O O Hf Hf Hf Hf O O Hf O O O Hf Hf O O O Hf O O O Hf Hf Hf O Hf O O O Hf Hf O O Hf O O O O O Hf Nb O O Nb O O O Na O Nb Na O O O O Nb O Na Na O", "tags": "01001011010111000000111110000110010111011001010100001110001000111111111121122112221212221211211211112221111212112222212221212222212112111211211111111111111111111111", "positions_angstrom": [[6.141, 8.973, 7.45], [1.467, 3.065, 12.438], [9.391, 1.949, 9.21], [10.166, 5.298, 6.404], [0.618, 7.677, 10.076], [6.963, 2.756, 8.562], [8.37, 3.182, 9.312], [7.082, 9.014, 18.796], [1.742, 6.793, 5.632], [3.976, 8.817, 10.64], [8.683, 5.002, 7.01], [8.798, 0.355, 11.323], [6.853, 3.463, 11.843], [4.773, 9.761, 15.089], [5.403, 3.307, 6.604], [3.148, 7.397, 7.808], [1.824, 9.548, 8.133], [3.17, 6.574, 6.404], [3.683, 3.306, 8.582], [4.172, 9.455, 9.199], [4.768, 9.785, 11.731], [0.3, 9.899, 14.724], [6.787, 5.025, 12.308], [4.223, 3.249, 10.166], [4.126, 7.242, 10.434], [0.199, 6.823, 6.154], [8.494, 9.266, 6.726], [4.538, 7.1, 5.675], [6.724, 8.22, 5.154], [5.675, 2.877, 10.844], [2.512, 0.706, 12.854], [7.877, 6.436, 6.788], [0.592, 8.653, 8.72], [3.185, 2.189, 10.772], [10.077, 9.801, 9.203], [9.018, 0.398, 9.772], [10.422, 7.16, 11.462], [7.177, 7.726, 14.534], [7.638, 0.006, 8.964], [7.337, 6.466, 11.767], [6.932, 3.039, 15.874], [3.407, 5.007, 6.655], [8.854, 4.558, 8.583], [4.017, 2.852, 13.162], [5.357, 8.448, 6.093], [6.885, 7.52, 12.912], [4.016, 9.436, 6.435], [2.57, 8.971, 11.486], [8.147, 7.855, 5.944], [7.968, 3.675, 6.324], [6.979, 1.038, 6.617], [7.304, 10.127, 7.437], [3.339, 9.837, 12.64], [5.045, 6.005, 9.96], [6.936, 2.665, 13.249], [4.506, 4.257, 7.571], [0.11, 7.644, 7.556], [5.345, 5.358, 8.484], [8.858, 6.712, 11.302], [3.329, 9.028, 7.883], [9.567, 7.525, 5.176], [6.842, 2.643, 6.952], [8.166, 3.462, 10.89], [8.668, 8.3, 14.637], [3.353, 6.827, 15.317], [10.273, 8.466, 14.348], [4.163, 4.821, 10.698], [1.854, 7.503, 17.721], [6.495, 6.559, 10.383], [2.816, 2.216, 12.345], [0.641, 5.742, 11.924], [10.526, 8.167, 12.726], [10.525, 3.068, 23.635], [3.547, 8.793, 18.195], [0.192, 7.335, 19.848], [10.524, 9.759, 22.11], [5.274, 8.64, 21.822], [7.024, 7.463, 19.307], [5.189, 6.104, 19.422], [5.273, 5.918, 21.623], [5.274, 3.389, 21.813], [7.022, 3.069, 23.632], [3.526, 1.978, 19.66], [8.774, 8.644, 21.817], [5.283, 0.859, 19.551], [7.024, 4.507, 22.103], [10.526, 5.875, 23.575], [10.522, 0.625, 23.586], [9.162, 5.106, 14.017], [1.773, 8.639, 21.818], [1.741, 2.442, 17.9], [3.511, 4.723, 19.694], [1.773, 7.166, 23.206], [3.572, 10.005, 19.88], [3.638, 3.27, 17.981], [8.775, 3.394, 21.821], [0.965, 5.181, 17.661], [5.388, 2.168, 18.03], [3.899, 2.468, 16.034], [5.018, 5.927, 16.152], [5.281, 0.668, 21.626], [8.774, 5.921, 21.62], [3.521, 8.315, 23.637], [7.09, 10.011, 20.108], [1.687, 10.022, 18.037], [8.492, 9.657, 18.204], [7.072, 3.355, 18.337], [1.774, 1.92, 23.211], [8.843, 6.124, 19.384], [5.273, 7.168, 23.209], [9.814, 3.353, 16.076], [7.047, 2.009, 19.883], [10.526, 4.505, 22.103], [3.524, 5.872, 23.579], [1.778, 5.916, 21.621], [10.522, 8.316, 23.634], [3.524, 9.753, 22.108], [10.518, 8.638, 18.354], [7.023, 5.875, 23.578], [7.024, 8.317, 23.635], [8.775, 0.673, 21.626], [1.753, 0.953, 19.481], [1.776, 3.387, 21.817], [10.544, 4.735, 19.924], [3.525, 3.066, 23.634], [3.525, 4.505, 22.104], [8.773, 7.171, 23.205], [5.275, 1.921, 23.208], [3.526, 0.624, 23.578], [8.798, 0.861, 19.544], [1.77, 0.666, 21.628], [3.467, 7.287, 19.752], [3.234, 4.941, 16.856], [7.024, 9.759, 22.11], [10.382, 3.439, 18.165], [10.456, 10.007, 19.939], [5.023, 4.557, 14.669], [8.774, 1.921, 23.212], [3.903, 9.785, 16.433], [6.946, 4.847, 19.941], [7.028, 0.626, 23.586], [10.511, 2.025, 19.715], [5.538, 4.754, 17.82], [1.776, 6.094, 19.451], [0.316, 4.392, 13.224], [3.665, 9.149, 14.021], [9.253, 7.249, 17.819], [5.197, 2.694, 14.789], [6.1, 8.84, 15.053], [5.255, 0.69, 14.483], [8.661, 4.643, 18.078], [6.858, 0.237, 12.446], [6.835, 6.426, 15.403], [1.794, 6.145, 16.102], [1.889, 0.491, 15.885], [9.693, 2.713, 13.533], [4.853, 7.241, 17.702], [5.664, 9.648, 18.278], [8.706, 2.107, 17.978], [8.545, 3.486, 14.817], [0.53, 7.285, 15.226], [3.61, 5.314, 13.07], [10.408, 0.617, 12.815], [1.46, 4.808, 14.581]]}, "run_times": ["melt and quench of 2 cells with the learned potential PET-MAD, 64 runs (164 atoms): 2,143 to 8,063 s each on 4 vCPUs (AMD EPYC, Intel Xeon).", "r²SCAN relaxation, 127 runs (164 atoms): 98 to 1,112 s each on 16 vCPUs (AMD EPYC, Intel Xeon).", "HSE06 single point, 3 runs (164 atoms): 463 to 929 s each on 16 vCPUs (AMD EPYC, Intel Xeon)."]}